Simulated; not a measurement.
{"formula": "HgZnSe2", "space_group": "P-4m2", "property": "refractive index and optical absorption", "method": {"name": "r²SCAN+rVV10 by independent particles, moved to HSE06's gap, without excitons, local fields, phonons or spin–orbit coupling", "program": "dft", "known_error": "In our tests on 54 crystals with direct gaps over 1.2 eV, it missed the refractive index measured below the gap by 3% on average, while Abbe numbers were about a quarter too high, and absorption near the edge was often only half the measured."}, "caution": "Some of these results are doubtful; see the notes after them.", "values": {"refractive_index_at_long_wavelengths": 2.85, "electronic_permittivity": 8.12, "refractive_index_at_589_nm": 2.98, "refractive_index_at_589_nm_by_polarisation": {"across c": 2.93, "along c": 3.07}, "birefringence_at_long_wavelengths": 0.011, "birefringence_at_589_nm": 0.141, "abbe_number": null, "onset_of_direct_absorption_at_1_per_μm_eV": 0.94, "onset_above_band_gap_eV": 0.03, "onset_of_direct_absorption_at_10_per_μm_eV": 2.45, "direct_absorption_at_589_nm_per_μm": 7.8, "efficiency_of_an_ideal_solar_cell_0.5_μm_thick_by_direct_absorption_percent": 28.4}, "structure": {"cell": {"a": 4.135, "c": 5.965}, "sites": [["Hg", "1a", 0, 0, 0], ["Zn", "1c", 0.5, 0.5, 0.5], ["Se", "2g", 0, 0.5, 0.2772]], "relaxed_in": "r²SCAN+rVV10", "starting_structure": "a calculated one from the Open Quantum Materials Database"}, "ground_state": {"method": "r²SCAN+rVV10", "program": "dft", "energy_above_hull_meV_per_atom": 27, "magnetic_order": "none"}, "notes_on_the_results": {"notes": ["Every transition is moved up by 0.55 eV, which makes the least direct gap 0.91 eV, as in HSE06. That is also its band gap.", "The transition across r²SCAN+rVV10's least direct gap, at Γ, is allowed: its Kane energy 2|p|²/m is 6.67 eV, as a mean over polarisations (10 across c and 0.00 along c). That is summed over the 2 transitions within about 0.03 eV of the lowest.", "Some polarisation reaches 1 per μm at 0.92 eV, and at 1.24 eV all of them do, a spread of 0.32 eV. By axis, it is first reached at 0.92 eV across c and 1.24 eV along c.", "Up to 8 eV, the mean ε₂, smoothed by 0.1 eV, has peaks of 8.4 at 3.4 eV, 7.0 at 5.2 eV, 11 at 6.3 eV and 8.6 at 7.7 eV.", "Light of 589 nm lies above the direct gap, so the index there is the real part of a complex one, which we haven't tested and which can change fast with the wavelength. The mean index rises by 0.1235 from 656 to 486 nm, for an Abbe number of 16.0, which doesn't count, since the crystal absorbs at or near those wavelengths.", "Sunlight (AM1.5G) offers 52.1 mA/cm² above the band gap of 0.91 eV, of which a film 500 nm thick on a mirror, with no reflection at its front, absorbs 49.8. With only the radiative loss of a perfect absorber with that gap, a film's efficiency would be 28.4%. That is as uncertain as the absorption near the edge.", "The shift exceeds the gap that it corrects, so the strength of the absorption near the edge is uncertain. If p, d or f levels of Hg form a band edge, spin–orbit coupling mixes them, which can shrink the spread between polarisations.", "Spin–orbit coupling, which is left out, narrows the least direct gap by 0.13 eV, and may move the onsets by as much.", "The onsets share the error of HSE06's gap. In our tests on 27 semiconductors to which it gave under 1 eV, HSE06 missed the measured gap by 0.2 eV on average.", "The remaining notes are on the crystal's structure and ground state.", "Another structure of this formula, one from Alexandria in space group I-42d, lies 11 meV per atom below the crystal.", "In r²SCAN+rVV10, a gap as narrow as this crystal's is often half the real one, or less."]}, "run_times": {"this_property": ["HSE06 single point (4 atoms, 245 k-points): 15 s on 16 vCPUs (AMD EPYC).", "r²SCAN+rVV10 single point with independent-particle optics (4 atoms, 294 k-points, 147-point k-mesh for the optics, 52 bands, k·p interpolation between the k-points): 26 s on 4 vCPUs (AMD EPYC).", "r²SCAN+rVV10 single point with independent-particle optics (4 atoms, 294 k-points, 1 k-point for the optics, 6 empty bands): 13 s on 4 vCPUs (AMD EPYC).", "Together these used 6.6 vCPU-minutes."]}}